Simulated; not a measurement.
{"formula": "Ca2B8O15", "space_group": "P-1", "property": "relaxed structure and formation energy", "method": {"name": "r²SCAN", "program": "dft", "known_error": "On oxides and halides in our tests, it missed measured formation enthalpies by 0.07 eV per atom and volumes by 1% on average. Its competing phases and elements may have used any of our builds. Put on one zero, their energies agreed within 0.13 meV per atom in nine of ten, but about one magnetic run in fifty ended in another state."}, "notes": ["The hull is built from a list of measured and predicted phases of these elements, in the same method. Most of those were relaxed by a learned potential and then loosely by DFT, which in a few left the potential's cell as it was.", "A label such as Ca1 counts that element's sites, in the structure's order.", "The formation energy is relative to fcc Ca, α-rhombohedral B and O₂ molecules.", "Our list of phases has no other structure of this formula, so none was compared.", "The relaxed crystal is itself among the listed phases, one from the Materials Project.", "Where the moments lie on non-metals, the gap in r²SCAN can be far narrower than a hybrid functional's.", "r²SCAN can choose the wrong magnetic order, or give one to a crystal that really has none."], "caution": "Some of these results are doubtful; see the notes after them.", "structure": {"cell": {"a": 6.465, "b": 9.434, "c": 9.769, "alpha": 115.43, "beta": 89.8, "gamma": 100.07}, "sites": [["Ca", "2i", 0.0214, 0.2025, 0.2498], ["Ca", "2i", 0.339, 0.1762, 0.678], ["B", "2i", 0.0324, 0.1585, 0.9298], ["B", "2i", 0.0873, 0.3969, 0.6342], ["B", "2i", 0.2249, 0.828, 0.4719], ["B", "2i", 0.26, 0.9526, 0.2821], ["B", "2i", 0.2597, 0.5402, 0.3411], ["B", "2i", 0.3086, 0.7521, 0.0198], ["B", "2i", 0.4264, 0.5993, 0.76], ["B", "2i", 0.4356, 0.8262, 0.6818], ["O", "2i", -0.0055, 0.7627, 0.4492], ["O", "2i", 0.0407, 0.9301, 0.2292], ["O", "2i", 0.0423, 0.4936, 0.3419], ["O", "2i", 0.1164, 0.7618, 0.968], ["O", "2i", 0.1003, 0.0476, 0.9901], ["O", "2i", 0.2148, 0.2608, 0.9167], ["O", "2i", 0.2813, 0.9565, 0.4307], ["O", "2i", 0.2904, 0.4368, 0.689], ["O", "2i", 0.2914, 0.8972, 0.6378], ["O", "2i", 0.3544, 0.115, 0.2952], ["O", "2i", 0.3404, 0.6981, 0.7023], ["O", "2i", 0.3445, 0.6979, 0.3897], ["O", "2i", 0.3692, 0.8312, 0.1734], ["O", "2i", 0.3583, 0.4152, 0.2879], ["O", "2i", 0.4385, 0.6667, 0.9233]], "relaxed_in": "r²SCAN", "before_relaxation": {"source": "a calculated one from the Materials Project", "space_group": "P-1", "cell": {"a": 6.498, "b": 9.445, "c": 10.164, "alpha": 117.01, "beta": 90.52, "gamma": 99.89}, "sites": [["Ca", "2i", 0.0192, 0.1825, 0.22], ["Ca", "2i", 0.3401, 0.1852, 0.6721], ["B", "2i", 0.0544, 0.1824, 0.9275], ["B", "2i", 0.081, 0.4045, 0.6265], ["B", "2i", 0.2304, 0.8258, 0.4752], ["B", "2i", 0.2518, 0.9351, 0.2815], ["B", "2i", 0.2645, 0.5314, 0.343], ["B", "2i", 0.2989, 0.7392, 0.0217], ["B", "2i", 0.4251, 0.6112, 0.7641], ["B", "2i", 0.4453, 0.8446, 0.6921], ["O", "2i", 0.001, 0.7587, 0.4518], ["O", "2i", 0.0269, 0.9093, 0.2318], ["O", "2i", 0.0484, 0.4837, 0.3477], ["O", "2i", 0.1044, 0.751, 0.9727], ["O", "2i", 0.1548, 0.0894, 0.9773], ["O", "2i", 0.2146, 0.3005, 0.9112], ["O", "2i", 0.2825, 0.95, 0.4287], ["O", "2i", 0.287, 0.4475, 0.6783], ["O", "2i", 0.3032, 0.9071, 0.6373], ["O", "2i", 0.342, 0.0959, 0.2861], ["O", "2i", 0.3485, 0.7266, 0.7255], ["O", "2i", 0.3507, 0.6923, 0.3958], ["O", "2i", 0.3567, 0.8078, 0.173], ["O", "2i", 0.3603, 0.4029, 0.2803], ["O", "2i", 0.4301, 0.6615, 0.9223]]}}, "values": {"formation_energy_eV_per_atom": -2.618, "energy_above_hull_meV_per_atom": 73, "cohesive_energy_eV_per_atom": 6.47, "band_gap_eV": 1.86, "gap_is_direct": false, "least_direct_gap_eV": 1.87, "density_g_per_cm3": 2.56, "volume_Å3_per_atom": 10.56, "magnetic_order": "ferromagnetic", "kind_of_order_is_decided_in_this_method": false, "net_moment_μB_per_formula_unit": 1.0, "dimensions_of_bonding": 3, "is_polar": false, "nearest_neighbours_Å": {"B–O": 1.34, "O–O": 1.5, "Ca–O": 2.31}, "neighbours": {"Ca1": "10 O at 2.43 to 2.82 Å", "Ca2": "8 O at 2.31 to 2.79 Å [1 more O at 2.94 Å]", "B1, B3, B4 and B7": "4 O at 1.42 to 1.53 Å", "B2, B5, B6 and B8": "3 O at 1.34 to 1.40 Å", "O1 and O2": "2 B at 1.37 to 1.49 Å (122° apart) and 2 Ca at 2.52 to 2.82 Å", "O3, O4, O7, O8, O10, O11, O12, O13 and O14": "2 B at 1.34 to 1.50 Å (120 to 132° apart) and 1 Ca at 2.39 to 2.64 Å", "O5": "1 O at 1.50 Å, 1 B at 1.53 Å (O–O–B 106°) and 2 Ca at 2.43 and 2.51 Å", "O6": "1 B at 1.43 Å and 1 Ca at 2.31 Å", "O9": "2 B at 1.40 and 1.49 Å (117° apart) and 2 Ca at 2.45 and 2.53 Å", "O15": "2 B at 1.35 and 1.44 Å (129° apart)"}, "shortest_distances_of_other_pairs_Å": {"Ca–B": 2.97}, "lowest_mixture_of_other_formulas": [{"formula": "CaB4O7", "space_group": "P2_1/c", "share_of_atoms": 0.96, "formation_energy_eV_per_atom": -2.802, "structure_is_from": "the Materials Project"}, {"formula": "O2", "space_group": "C2/m", "share_of_atoms": 0.04, "formation_energy_eV_per_atom": -0.028, "structure_is_from": "the Materials Project"}], "energy_above_that_mixture_meV_per_atom": 73}, "notes_on_the_results": {"notes": ["DFT reaches this structure both by itself and after a learned potential has taken the relaxation's first steps. No distortion of lower symmetry was looked for, except any that an order of spins or orbitals brings, so the crystal may be unstable against one.", "The lowest orders that were compared lie within 1 meV per magnetic atom of each other, so in this method the crystal would order only below about 10 K, if at all, unless other pairs of spins couple more strongly.", "The crystal's relaxation moved far from the starting structure.", "Through its 10 O, Ca1 shares edges with 2 Ca and 6 B, and corners with 1 Ca and 6 B. Through its 8 O, Ca2 shares edges with 1 Ca and 3 B, and corners with 1 Ca and 9 B. Through its 3 to 4 O, each B shares edges with 0 to 3 Ca, and corners with 0 to 3 Ca and 2 to 4 B (B–O–B 117 to 132°).", "The magnetic order is undecided, since the lowest states are too close to rank with confidence.", "The gap depends on the order: in r²SCAN and on the same k-points, another state, with opposed spins and no net moment, has a gap that is 0.08 eV wider.", "The band gap is indirect, from the zone-boundary point k = (0.5, 0, 0) to the zone-boundary point k = (0, 0, 0.5). Both edges of the gap belong to the minority spin. The least direct gap within one spin lies at the zone-boundary point k = (0.5, 0, 0). Here k is in the reciprocal axes of the conventional cell."]}, "run_times": {"relaxation_and_ground_state": ["The learned potential PET-MAD, first guess at the structure, which DFT may not use (50 atoms): 44 s on 4 vCPUs (AMD EPYC).", "r²SCAN single point, 70 runs: from 9 s (50 atoms, 24 k-points, light settings) to 94 s (50 atoms, 80 k-points, spin-polarised) on 16 vCPUs (AMD EPYC), summing to 37 min.", "r²SCAN relaxation, 8 runs (50 atoms, spin-polarised): from 34 s (24 k-points, 8 steps) to 2.1 min (24 k-points, 14 steps) on 16 vCPUs (AMD EPYC), summing to 11 min.", "r²SCAN single point, 9 runs (spin-polarised, light settings): from 1.9 min to 4.1 min (both of those: 100 atoms, 24 k-points) on 16 vCPUs (AMD EPYC), summing to 21 min.", "r²SCAN single point with band energies, 3 runs (50 atoms, 80 k-points, spin-polarised): from 52 s (bands at 15 k-points) to 1.7 min (bands at 85 k-points) on 16 vCPUs (AMD EPYC), summing to 3.8 min.", "Together these used 19 vCPU-hours."]}}